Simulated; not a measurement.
{"molecule": "YCl3(OH2)", "what": "The cross section and rate for the ionisation of aquatrichloroyttrium by electrons, with its polarisability, in the gas", "formula": "H2Cl3OY", "ligands": {"OH2": "aqua"}, "about": "Each species is calculated as one molecule in vacuum, in its lowest form found. Molecules are chosen to fill series, and some have never been made.", "series": ["The ions of MCl3(OH2), in the gas", "The ions of YCl3L (L neutral), in the gas"], "method": {"structure": "The lowest form found of the neutral, a singlet, from starts that the learned potential OrbMol-v2 proposed. It was relaxed in ωB97X-D3(BJ), in PySCF.", "cross_section": "The binary-encounter-Bethe (BEB) model of Kim and Rudd (Phys. Rev. A 50, 3954), a formula with no fitted constant, on the binding and kinetic energies of Hartree–Fock orbitals from PySCF 2.15.1. Those are in def2-TZVP. The level with the largest share (95%) of the orbital that ωB97X-D3(BJ)'s ion lacks is moved to ωB97M-V's vertical ionisation energy, as is any that lies above that, and the others keep Hartree–Fock's energies, which are often too deep. The rates depend strongly on those levels, so they're rougher than the peak. It's the total over all the ions that a collision gives, but leaves out excitation followed by autoionisation. Orbitals of like energies are listed together. Atoms beyond Ne have that basis uncontracted, and SBKJC core potentials, after Huo and Kim (Chem. Phys. Lett. 319, 576). Ionisation from those cores is left out.", "on_G₀W₀'s_levels": "The same sum, on ωB97X-D3(BJ)'s orbitals in that basis, with their binding energies from PySCF's G₀W₀ (density-fitted, by analytic continuation), and with no level moved. Each estimates a band of the photoelectron spectrum, without spin–orbit coupling, though beyond about 20 eV a real band often breaks up into satellites. Levels that DFT puts deeper than 40 eV only keep DFT's energies, and are marked so. A level's make-up is Löwdin's, in the free atoms' orbitals.", "dipole_and_polarisability": "ωB97M-V without its VV10 term, in PySCF, with all electrons in x2c-TZVPPall and diffuse functions. The polarisability is the electronic part alone, from the dipole in small static fields."}, "checks_against_measurements": ["On 1 measured peak cross section of a transition metal's compound, BEB on Hartree–Fock's levels is off by 0.30 Å² (2.0%), but that is too few to judge. BEB on G₀W₀'s levels is off by 9.7%.", "The rates, and the cross sections away from the peak, aren't checked.", "On 23 measured first photoelectron bands of transition metals' compounds (mostly closed shells), G₀W₀ is off by a mean of 0.25 eV (2.6%) and at most 0.7 eV, which passes the limit of 5% that was set beforehand. Their deeper levels aren't checked.", "On 16 measured polarisabilities (of hydrides, halides, three metallocenes and OsO4), ωB97M-V is off by a mean of 0.31 Å³ (3.6%), which passes the limit of 6% that was set beforehand, as do its trends. It had no case like this one, so this counts as unchecked."], "vertical_ionisation_energy_eV": {"ωB97M-V": 11.1, "PBE0-D3(BJ)": 10.5, "r²SCAN-D4": 10.2, "B2GP-PLYP-D3(BJ)": 11.13, "CCSD(T)": 11.2}, "Hartree–Fock_orbitals_[binding_eV,kinetic_eV,electrons]": [[11.9, 22.7, 2, "moved to the ionisation energy"], [12.2, 22.4, 8], [12.4, 21.9, 2], [12.9, 24.2, 4], [13.4, 23.2, 2], [17.4, 61.1, 2], [19.7, 57.8, 2], [22.9, 49.5, 2], [28.1, 16.7, 4], [28.5, 14.7, 2], [36.6, 39.0, 2], [36.9, 34.7, 4], [40.2, 69.4, 2], [62.0, 24.4, 2], [562.8, 794.3, 2]], "BEB_cross_section_Å²": {"12 eV": 0.11, "15 eV": 2.31, "20 eV": 6.07, "30 eV": 10.8, "50 eV": 14.6, "70 eV": 15.4, "100 eV": 14.9, "200 eV": 11.7, "500 eV": 6.8, "1000 eV": 4.11}, "its_peak": {"eV": 72, "Å²": 15.4}, "BEB_rate_coefficient_for_Maxwellian_electrons_m³_per_s": {"kT = 2 eV": {"value": 2.8e-16, "with_the_methods'_highest_and_lowest_ionisation_energies": [2.8e-16, 3.4e-16]}, "kT = 3 eV": {"value": 2.8e-15, "with_the_methods'_highest_and_lowest_ionisation_energies": [2.8e-15, 3.1e-15]}, "kT = 5 eV": {"value": 2e-14, "with_the_methods'_highest_and_lowest_ionisation_energies": [2e-14, 2.2e-14]}, "kT = 10 eV": {"value": 1.1e-13, "with_the_methods'_highest_and_lowest_ionisation_energies": [1.1e-13, 1.1e-13]}}, "on_G₀W₀'s_levels": {"G₀W₀_levels_[binding_eV,kinetic_eV,electrons,make-up]": [[11.3, 23.0, 4, "97% Cl 3p"], [11.6, 22.6, 8, "93% Cl 3p"], [12.1, 24.2, 4, "84% Cl 3p"], [12.5, 23.4, 2, "88% Cl 3p"], [15.7, 60.9, 2, "95% O 2p"], [18.1, 59.2, 2, "82% O 2p"], [21.8, 50.5, 2, "71% O 2p, 26% H 1s"], [23.7, 15.9, 6, "89% Cl 3s"], [33.5, 35.0, 4, "96% Y 4p"], [33.5, 47.6, 2, "73% Y 4p"], [35.4, 61.2, 2, "53% O 2s, 26% Y 4p"], [54.9, 24.5, 2, "98% Y 4s", "DFT's"], [526.2, 793.8, 2, "100% O 1s", "DFT's"]], "BEB_cross_section_Å²": {"12 eV": 0.324, "15 eV": 3.16, "20 eV": 7.28, "30 eV": 12.5, "50 eV": 16.6, "70 eV": 17.3, "100 eV": 16.6, "200 eV": 12.9, "500 eV": 7.44, "1000 eV": 4.48}, "its_peak": {"eV": 70, "Å²": 17.3}, "BEB_rate_coefficient_for_Maxwellian_electrons_m³_per_s": {"kT = 2 eV": 4e-16, "kT = 3 eV": 3.7e-15, "kT = 5 eV": 2.5e-14, "kT = 10 eV": 1.3e-13}, "agreement": "Its first level, at 11.23 eV, is 1% above ωB97M-V's vertical ionisation energy without its spin–orbit shift. Its peak is 12% above that on Hartree–Fock's levels, and its rate at kT = 3 eV is 31% above theirs."}, "in_ωB97M-V": {"dipole_moment_D": 4.77, "mean_polarisability_Å³": 13.0}, "atoms_in_ωB97X-D3(BJ)_Å": "Y 0.000 0.000 0.000; Cl -0.449 -1.463 -1.910; Cl 1.050 2.183 -0.427; Cl -1.226 -0.380 2.101; O 1.964 -0.691 1.083; H 2.710 -0.078 1.060; H 1.864 -1.009 1.989", "run_times": ["ωB97X-D3(BJ) relaxations of a neutral species, with its vibrations, and its single points in four functionals and with spin–orbit coupling, and its ions at that structure, its Hartree–Fock orbitals and its dipole in small fields, in PySCF (7 atoms): 482 s on 8 vCPUs (AMD EPYC).", "ωB97X-D3(BJ) single points of a neutral and its cation, with the neutral's Hartree–Fock orbitals and G0W0 levels, in PySCF (7 atoms): 92 s on 4 vCPUs (AMD EPYC)."]}